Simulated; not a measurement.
{"formula": "Dy2Mo3O10(SeO3)2·H2O", "space_group": "P2_1/m", "property": "relaxed structure and formation energy", "method": {"name": "r²SCAN", "program": "our DFT code", "known_error": "On compounds of trivalent lanthanides with 4f in the core in our tests, it missed measured volumes by 1.5% and five formation enthalpies by 0.1 eV per atom on average. Its competing phases and elements may have used any of our builds. Put on one zero, their energies agreed within 0.13 meV per atom in nine of ten, but about one magnetic run in fifty ended in another state."}, "notes": ["The hull is built from a list of measured and predicted phases of these elements, in the same method. Most of those were relaxed by a learned potential and then loosely by DFT, which in a few left the potential's cell as it was.", "A label such as Dy1 counts that element's sites, in the structure's order.", "Our list of phases has no other structure of this formula, so none was compared.", "Dy is calculated as trivalent, with its 4f electrons held in the core, so their moment and levels are left out. Its PAW file is pslibrary's, regenerated with an added f projector that was set by agreement with VASP.", "Holding 4f in the core leaves false steps in formation energy from one lanthanide to the next. In our tests against measurement, and relative to La₂O₃, the sesquioxides in plain r²SCAN are bound too weakly by 0.4 eV for each Pr, 0.25 for Nd and 0.1 for Sm, and too strongly by up to 0.1 for Tb to Er and 0.2 for Tm. Gd's and Lu's, with 4f in the valence, are 0.15 and 0.2 too weak on that scale. The steps are smaller in alloys. The energy above the hull mostly cancels these steps. A frozen 4f shell overstates the lanthanides' contraction. In our r²SCAN tests against measured cells, insulators' volumes were typically 2% too large with Pr or Nd and 1 to 2% too small with Dy to Tm, against 0.5% too large with Y, La or Lu.", "The gap in r²SCAN is typically 20 to 30% too narrow, by our tests."], "values": {"formation_energy_eV_per_atom": -2.099, "energy_above_hull_meV_per_atom": 0, "band_gap_eV": 1.63, "gap_is_direct": false, "least_direct_gap_eV": 1.78, "density_g_per_cm3": 5.11, "volume_Å3_per_atom": 13.06, "magnetic_order_without_4f_moments": "none", "dimensions_of_bonding": 3, "is_polar": false, "nearest_neighbours_Å": {"H–O": 0.98, "Se–O": 1.68, "Mo–O": 1.73, "Dy–O": 2.16}, "neighbours": {"Dy1 and Dy2": "8 O at 2.16 to 2.46 Å", "Mo1": "6 O (4 at 1.74 to 1.88 and 2 at 2.20 to 2.35 Å)", "Mo2": "6 O at 1.73 to 2.26 Å [MoO₆ octahedron, uneven bonds, angles 73 to 102°]", "H": "1 O at 0.98 Å, facing 1 O at 1.76 Å (O–H···O 166°)", "Se1 and Se2": "3 O at 1.68 to 1.73 Å [SeO₃ trigonal pyramid]", "O1": "2 H at 0.98 Å (103° apart) and 1 Dy at 2.32 Å", "O2 and O11": "1 Se at 1.68 to 1.72 Å, 1 Mo at 2.26 to 2.35 Å and 1 Dy at 2.37 to 2.46 Å", "O3": "2 Mo at 1.95 Å (131° apart) and 1 Dy at 2.37 Å", "O4, O7, O8 and O10": "1 Mo at 1.73 to 1.75 Å and 1 Dy at 2.33 to 2.42 Å", "O5": "3 Mo (2 at 1.92 and 1 at 2.20 Å, the nearest two 144° apart)", "O6": "1 Se at 1.68 Å and 1 Dy at 2.16 Å", "O9": "1 Se at 1.73 Å and 2 Dy at 2.35 and 2.42 Å", "O12": "1 H at 1.76 Å (bonded to another atom) and 2 Mo at 1.88 and 2.09 Å (Mo–O–Mo 111°)"}, "shortest_distances_of_other_pairs_Å": {"Mo–Mo": 3.28, "Dy–Mo": 3.64}, "lowest_mixture_of_other_formulas": [{"formula": "Dy2(SeO3)3", "space_group": "P-1", "share_of_atoms": 0.359, "formation_energy_eV_per_atom": -2.055, "structure_is_by_analogy": true}, {"formula": "Dy2Mo4O15", "space_group": "P2_1/c", "share_of_atoms": 0.269, "formation_energy_eV_per_atom": -2.617, "structure_is_from": "the Materials Project"}, {"formula": "MoO3·2H2O", "space_group": "P2_1/c", "share_of_atoms": 0.192, "formation_energy_eV_per_atom": -1.457, "structure_is_from": "the Materials Project"}, {"formula": "MoO3", "space_group": "P2_1/c", "share_of_atoms": 0.179, "formation_energy_eV_per_atom": -2.069, "structure_is_from": "the Materials Project"}], "energy_above_that_mixture_meV_per_atom": -5}, "measured": ["Measured at an unlisted temperature: a = 6.781 Å, b = 7.188 Å, c = 14.130 Å and β = 100.32° (Zhang and Mao, Inorganic Chemistry, 2011; COD 4325193). The relaxed volume is 0.2% larger. In the measured cell, the relaxed fractional coordinates put every atom but H within 0.13 Å of its measured place, and every H within 0.31 Å. A measured place of H is often rough, above all where it was found with X-rays, which hardly see H and put it too near the atom that it is bonded to.", "Measured: volume 13.03 Å³/atom (293 K, diffraction)."], "structure": {"cell": {"a": 6.762, "b": 7.196, "c": 14.148, "beta": 99.56}, "sites": [["Dy", "2e", 0.1172, 0.25, 0.0393], ["Dy", "2e", 0.7531, 0.25, 0.6228], ["Mo", "2e", 0.6332, 0.25, 0.1674], ["Mo", "4f", 0.2889, 0.0042, 0.6372], ["H", "4f", 0.2518, 0.1434, 0.8549], ["Se", "2e", 0.2452, 0.25, 0.3089], ["Se", "2e", 0.708, 0.25, 0.8841], ["O", "2e", 0.201, 0.25, 0.8866], ["O", "2e", 0.3021, 0.25, 0.1975], ["O", "2e", 0.4061, 0.25, 0.6308], ["O", "2e", 0.4788, 0.25, 0.0561], ["O", "2e", 0.7309, 0.25, 0.3239], ["O", "2e", 0.786, 0.25, 0.7776], ["O", "2e", 0.8744, 0.25, 0.1386], ["O", "4f", 0.0472, 0.0732, 0.6445], ["O", "4f", 0.1506, 0.5736, 0.0551], ["O", "4f", 0.2656, 0.5659, 0.5187], ["O", "4f", 0.3826, 0.061, 0.3566], ["O", "4f", 0.3764, 0.5057, 0.7857]], "relaxed_in": "r²SCAN", "before_relaxation": {"source": "a measured one from the Crystallography Open Database", "space_group": "P2_1/m", "cell": {"a": 6.781, "b": 7.188, "c": 14.13, "beta": 100.32}, "sites": [["Dy", "2e", 0.1155, 0.25, 0.0415], ["Dy", "2e", 0.7473, 0.25, 0.6212], ["Mo", "2e", 0.6285, 0.25, 0.1662], ["Mo", "4f", 0.287, 0.0043, 0.6391], ["H", "4f", 0.2481, 0.1543, 0.8757], ["Se", "2e", 0.2467, 0.25, 0.3109], ["Se", "2e", 0.7022, 0.25, 0.8836], ["O", "2e", 0.1819, 0.25, 0.8843], ["O", "2e", 0.3001, 0.25, 0.1982], ["O", "2e", 0.4057, 0.25, 0.6314], ["O", "2e", 0.4755, 0.25, 0.0536], ["O", "2e", 0.7332, 0.25, 0.3213], ["O", "2e", 0.7988, 0.25, 0.7803], ["O", "2e", 0.869, 0.25, 0.1404], ["O", "4f", 0.0488, 0.0742, 0.6489], ["O", "4f", 0.159, 0.5751, 0.0543], ["O", "4f", 0.2555, 0.5643, 0.5194], ["O", "4f", 0.3847, 0.0634, 0.3584], ["O", "4f", 0.3889, 0.506, 0.7872]]}}, "notes_on_the_results": {"notes": ["DFT reaches this structure both by itself and after a learned potential has taken the relaxation's first steps. No distortion of lower symmetry was looked for, except any that an order of spins or orbitals brings, so the crystal may be unstable against one.", "Through its 8 O, Dy1 shares edges with 2 Dy, 1 Mo and 1 Se, and corners with 1 Mo and 3 Se. Through its 8 O, Dy2 shares edges with 2 Mo, and corners with 4 Mo and 3 Se. Through its 6 O, Mo1 shares edges with 1 Dy and 2 Mo, and corners with 1 Dy and 1 Se. Through its 6 O, Mo2 shares edges with 1 Dy and 1 Mo, and corners with 2 Dy, 2 Mo (Mo–O–Mo 131 to 144°) and 1 Se. Through its 3 O, Se1 shares corners with 3 Dy and 3 Mo. Through its 3 O, Se2 shares an edge with 1 Dy, and corners with 3 Dy.", "The formation energy is relative to hcp Dy (taken without spin, though weak 5d moments would lower that metal by about 20 meV per atom in r²SCAN with 4f frozen), bcc Mo, H₂ molecules, trigonal Se and O₂ molecules.", "The MoO₃ in the mixture lies 28 meV per atom below a measured form, which is in space group Pnma (COD 9014987).", "The relaxed crystal is itself among the listed phases, one from the Materials Project, and the Materials Project or the COD lists a sample in its space group.", "No moments survive from a start with parallel spins.", "The band gap is indirect, from the zone-boundary point k = (0.5, 0, 0) to the zone-boundary point k = (0.5, 0.5, 0). The least direct gap lies at a point near k = (0.5, 0.43, −0.05). Here k is in the reciprocal axes of the conventional cell."]}, "run_times": {"relaxation_and_ground_state": ["The learned potential PET-OMat, first guess at the structure, which DFT may not use (52 atoms): 17 s on 4 vCPUs (AMD EPYC).", "Our DFT code, r²SCAN single point, 3 runs (52 atoms): from 12 s (18 k-points, spin-polarised) to 27 s (60 k-points) on 16 vCPUs (AMD EPYC), summing to 57 s.", "Our DFT code, r²SCAN relaxation, 2 runs (52 atoms, 9 steps): 25 s (12 k-points) and 27 s (18 k-points) on 16 vCPUs (AMD EPYC).", "Our DFT code, r²SCAN single point with band energies, 3 runs (52 atoms, 18 k-points): from 23 s (bands at 34 k-points) to 27 s (bands at 46 k-points) on 16 vCPUs (AMD EPYC), summing to 76 s.", "Together these used 50 vCPU-minutes."]}}